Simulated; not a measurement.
{"formula": "Y2RuGe2", "space_group": "C2/m", "property": "magnetic moments under pressure", "method": {"name": "r²SCAN, from cells of slightly less and more volume with the shape and atoms relaxed, at 0 K", "program": "dft", "known_error": "In our tests of r²SCAN on three strongly magnetic metals, the net moment's fall with pressure was within 12% of the measured one in two of them, but three times too small in YFe₂, and in 29 crystals whose d ln m/d ln V was 1 or more, another meta-GGA found no magnetic order in half, and typically differed by a factor of two in the rest."}, "caution": "The crystal's structure or ground state is in some doubt; see the notes after the results.", "structure": {"cell": {"a": 10.766, "b": 4.279, "c": 10.181, "beta": 118.37}, "sites": [["Y", "4i", 0.0005, 0, 0.1727], ["Y", "4i", 0.1841, 0, 0.6111], ["Ru", "4i", 0.2707, 0, 0.1278], ["Ge", "4i", 0.3532, 0, 0.9353], ["Ge", "4i", 0.4893, 0, 0.6247]], "relaxed_in": "r²SCAN", "starting_structure": "a calculated one from the Materials Project"}, "values": {"log_moment_slope_with_log_volume": -1.61, "hydrostatic_bulk_modulus_GPa": 103}, "ground_state": {"method": "r²SCAN", "program": "dft", "energy_above_hull_meV_per_atom": 1, "magnetic_order": "ferromagnetic", "kind_of_order_is_decided_in_this_method": false}, "notes_on_the_results": {"notes": ["With 2% less and more volume (steps of 0.02 in ln V), and the shape and atoms relaxed, in the same magnetic order, the pressure changes by +2.16 and −1.96 GPa, which is a bulk modulus of 103 GPa. Each 1% of volume changes a by 0.40%, b by 0.28% and c by 0.35%, and the angles too.", "The integral of the spin density's size, which is 0.05 μB per atom, changes by +2.78% when squeezed and by −3.65% when stretched, so d ln m/d ln V is −1.61. The net moment changes by +0.005 and −0.007 μB per formula unit.", "The remaining notes are on the crystal's structure and ground state.", "The magnetic order is undecided, since the lowest states are too close to rank with confidence. DFT often gives a metal weak moments that the real one lacks, so this one's may not be real."]}, "run_times": {"this_property": ["r²SCAN relaxation in a fixed cell, 9 runs (10 atoms, 480 k-points, spin-polarised): from 29 s (1 step) to 2.4 min (5 steps) on 16 vCPUs (AMD EPYC), summing to 11 min."]}}